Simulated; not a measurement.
{"material": "amorphous Ge₄₁Sb₂₃Se₃₆", "family": "infrared chalcogenide glasses", "design": {"base": "Ge", "second": "Se", "second_percent": 36, "third": "Sb", "third_percent": 23, "fourth": null, "fourth_percent": 0}, "nominal_atomic_percent": {"Ge": 41.0, "Sb": 23.0, "Se": 36.0}, "method": "One cell of this glass, which learned potentials quenched from the melt and DFT then relaxed. One cell's values scatter about the glass's. The melts were cooled under a load, which was chosen to bring six trial glasses near their measured densities. So fast a quench leaves more disorder than a real glass has, and the composition may really crystallise or unmix. VASP then calculated the cells in r²SCAN+rVV10 at one k-point, without spin. A cell counts as relaxed if no force is over 0.15 eV/Å. A learned potential proposes how the ions follow a strain or a field, and directions in which it slides are pinned. That can leave one cell's modulus a fifth too high. The moduli are Voigt's averages, an upper bound. Neighbours are counted within 0.4 Å of the sum of their covalent radii but not across four-membered rings, and their means are over the atoms. The mean bond length averages each kind of bond's median. The formation energy is from the elements' crystals and molecules, whose runs had their own cutoff and k-meshes, with no correction. The electrons' responses are plain r²SCAN's. The spectrum is of independent electrons on a finer mesh, with the empty bands raised by HSE06's shift. Tauc's line is fitted where α is 100,000 to 400,000 per cm. The index is at 1550 nm, from that spectrum alone. The index leaves out the defects' absorption, below the Tauc gap or under 0.25 eV in r²SCAN. A nearly gapless cell's index can be a fifth from the others'.", "check_against_measurements": {"summary": "Against measurements on chalcogenide films and glasses, this method's mean error, and its root-mean-square error in a change, were: density 3% low and 4% (32 cases, and 1 with no value); Young's modulus 14% low and 20% (32 cases); index 7% high and 11% (18 cases); dielectric constant κ 4% high and 24% (8 cases, and 2 with no value); Tauc gap 22% low and 29% (27 cases). Over amorphous materials of all sorts, they were 1% high and 2% for 50 bond lengths, and 1% high and 13% for 53 coordination numbers. Between like materials the Tauc gap did no better than predicting no change. There were too few cases to judge dielectric constant κ. No formation energy or thermal conductivity was compared.", "properties": {"density": {"bar": "met", "least_change_taken_as_resolved": "10%"}, "Young's modulus": {"bar": "missed, with an error in a change of 20%, against a bar of 13% and 44% for predicting no change", "least_change_taken_as_resolved": "22%"}, "refractive index": {"bar": "missed, with an error in a change of 11%, against a bar of 3.5% and 22% for predicting no change", "least_change_taken_as_resolved": "13%"}, "mean bond length": {"bar": "missed, with an error in a change of 2.7% among films, against a bar of 2% and 22% for predicting no change", "least_change_taken_as_resolved": "4%"}, "mean coordination number": {"bar": "missed, with an error in a change of 13% (15% among films), against a bar of 10% and 69% for predicting no change", "least_change_taken_as_resolved": "17%"}}, "failed": {"Tauc gap, between like materials": "an error in a change of 29%, against a bar of 9% and 24% for predicting no change"}}, "atoms_in_the_cell": {"Ge": 40, "Sb": 22, "Se": 35}, "density_g_per_cm3": 5.278, "youngs_modulus_gpa": 37.563, "mean_coordination": 3.072, "mean_bond_length_angstrom": 2.563, "formation_energy_ev_per_atom": -0.041, "refractive_index": 4.644, "tauc_gap_ev": 0.42, "bulk_modulus_gpa": 28.512, "shear_modulus_gpa": 14.668, "hse06_gap_between_levels_at_gamma_ev": 0.808, "failures": ["It gave no response to a field. The electrons didn't reach self-consistency."], "structure_from_the_learned_potential": {"cubic_cell_side_angstrom": 13.836, "positions_angstrom": {"Ge": [[11.439, 11.864, 3.259], [1.841, 11.714, 3.612], [9.378, 13.228, 13.373], [13.039, 8.894, 8.077], [9.838, 6.109, 9.858], [8.126, 0.633, 9.601], [9.204, 11.132, 7.855], [3.082, 7.891, 5.494], [7.661, 4.851, 10.149], [6.169, 0.829, 13.008], [5.659, 2.033, 3.213], [4.708, 9.221, 6.82], [10.676, 0.881, 1.236], [4.092, 9.922, 13.668], [0.449, 8.518, 12.407], [6.214, 8.482, 3.209], [13.028, 8.563, 4.202], [10.27, 11.167, 12.283], [6.917, 8.572, 13.567], [12.914, 7.495, 1.975], [5.93, 12.903, 5.576], [6.174, 4.846, 12.345], [0.457, 5.569, 1.106], [4.894, 13.404, 11.236], [10.956, 2.658, 8.576], [3.841, 4.015, 8.066], [8.42, 1.155, 11.984], [11.334, 10.274, 6.859], [8.788, 9.208, 11.708], [0.584, 11.535, 1.447], [7.92, 2.831, 4.07], [13.223, 9.5, 0.576], [12.657, 8.925, 10.585], [0.671, 7.049, 5.465], [4.583, 7.007, 9.589], [3.045, 4.765, 3.688], [10.814, 4.617, 2.585], [12.644, 0.858, 9.491], [2.283, 1.831, 11.11], [0.302, 10.586, 5.137]], "Sb": [[8.277, 2.9, 8.269], [6.115, 12.919, 8.962], [12.803, 3.256, 1.482], [4.897, 2.628, 0.705], [11.649, 2.416, 5.936], [2.618, 12.506, 0.019], [3.684, 9.648, 3.45], [12.039, 3.237, 12.467], [7.932, 9.08, 9.072], [2.408, 1.271, 1.285], [1.199, 0.265, 4.862], [2.437, 0.17, 7.457], [10.679, 5.061, 5.238], [3.34, 5.665, 1.147], [6.169, 5.896, 2.443], [5.199, 1.096, 7.166], [9.182, 0.935, 5.484], [8.118, 11.332, 5.373], [2.244, 12.989, 11.026], [1.39, 2.849, 7.394], [6.893, 12.415, 0.44], [12.456, 12.549, 5.763]], "Se": [[12.21, 0.707, 11.938], [2.51, 8.225, 1.565], [0.491, 2.842, 9.857], [7.617, 6.216, 0.183], [7.878, 9.516, 1.933], [2.632, 6.081, 8.735], [6.938, 8.871, 5.665], [9.822, 7.62, 8.041], [0.45, 6.152, 12.542], [4.074, 11.364, 6.009], [4.506, 5.978, 5.155], [10.775, 8.824, 4.992], [4.519, 9.389, 9.162], [3.634, 2.541, 4.454], [5.916, 11.266, 12.035], [5.521, 13.477, 3.267], [10.743, 7.608, 11.642], [2.482, 9.616, 11.755], [9.354, 3.32, 12.338], [4.779, 6.839, 11.919], [1.515, 2.754, 13.182], [1.241, 10.007, 7.319], [12.935, 13.396, 1.91], [9.517, 13.511, 3.107], [0.757, 4.886, 4.428], [8.862, 3.252, 1.91], [4.288, 2.84, 10.307], [8.075, 4.903, 5.235], [6.436, 6.118, 8.421], [13.364, 6.594, 7.477], [10.614, 6.83, 1.66], [11.739, 4.777, 9.482], [10.945, 10.179, 0.532], [9.992, 13.243, 8.725], [12.14, 11.237, 10.772]]}}, "structure_relaxed_by_dft": {"cubic_cell_side_angstrom": 13.797, "positions_angstrom": {"Ge": [[11.332, 11.786, 3.229], [2.063, 11.872, 3.626], [9.257, 13.092, 13.367], [13.061, 8.913, 8.09], [9.83, 6.07, 9.861], [8.091, 0.66, 9.587], [9.132, 11.097, 7.908], [3.24, 7.94, 5.271], [7.668, 4.817, 10.13], [6.074, 0.728, 12.969], [5.622, 2.064, 3.193], [4.733, 9.235, 6.747], [10.597, 0.851, 1.165], [3.976, 9.982, 13.604], [0.426, 8.455, 12.418], [6.323, 8.403, 3.101], [13.065, 8.653, 4.189], [10.216, 11.112, 12.188], [6.959, 8.504, 13.567], [12.819, 7.46, 2.015], [5.897, 12.906, 5.554], [6.156, 4.785, 12.266], [0.49, 5.575, 1.168], [4.806, 13.292, 11.173], [10.947, 2.629, 8.515], [3.909, 4.051, 8.073], [8.324, 1.102, 11.987], [11.278, 10.225, 6.959], [8.759, 9.127, 11.685], [0.548, 11.535, 1.554], [7.869, 2.868, 4.149], [13.2, 9.49, 0.628], [12.655, 8.908, 10.584], [0.821, 7.183, 5.432], [4.551, 7.001, 9.574], [3.084, 4.753, 3.656], [10.745, 4.62, 2.554], [12.645, 0.872, 9.487], [2.251, 1.818, 11.055], [0.359, 10.748, 5.081]], "Sb": [[8.267, 2.92, 8.226], [6.107, 12.854, 8.923], [12.764, 3.264, 1.518], [4.839, 2.592, 0.64], [11.67, 2.388, 5.85], [2.449, 12.426, 13.696], [3.887, 9.624, 3.225], [11.967, 3.284, 12.472], [7.841, 8.95, 9.053], [2.401, 1.18, 1.268], [0.891, 0.216, 4.93], [2.265, 0.161, 7.498], [10.738, 5.061, 5.203], [3.493, 5.605, 1.127], [6.325, 5.822, 2.346], [5.083, 1.09, 7.217], [9.227, 0.911, 5.44], [8.099, 11.349, 5.384], [2.117, 12.95, 10.846], [1.444, 2.919, 7.364], [6.765, 12.239, 0.442], [12.223, 12.529, 5.796]], "Se": [[12.154, 0.744, 11.925], [2.477, 8.021, 1.685], [0.5, 2.922, 9.799], [7.716, 6.12, 0.062], [8.065, 9.465, 1.916], [2.602, 6.016, 8.774], [7.004, 8.896, 5.696], [9.797, 7.55, 8.021], [0.316, 6.107, 12.513], [4.058, 11.397, 6.019], [4.562, 5.935, 5.112], [10.834, 8.768, 5.093], [4.518, 9.374, 9.094], [3.582, 2.529, 4.436], [5.772, 11.102, 11.999], [5.539, 13.457, 3.212], [10.724, 7.582, 11.644], [2.424, 9.5, 11.663], [9.275, 3.3, 12.349], [4.81, 6.823, 11.9], [1.495, 2.729, 13.142], [1.21, 10.125, 7.336], [12.814, 13.379, 1.91], [9.4, 13.467, 3.044], [0.801, 5.014, 4.373], [8.792, 3.244, 1.956], [4.311, 2.735, 10.287], [8.148, 4.964, 5.313], [6.423, 6.127, 8.388], [13.387, 6.641, 7.396], [10.483, 6.877, 1.779], [11.737, 4.736, 9.459], [10.926, 10.161, 0.487], [9.987, 13.179, 8.816], [12.089, 11.209, 10.689]]}}, "run_times": ["melt and quench on a learned NEP in LAMMPS, and an anneal on PET-MAD-S 1.6, 6 runs (97 to 103 atoms): 1,204 to 1,684 s each on 4 vCPUs (AMD EPYC).", "r²SCAN+rVV10 relaxation in VASP, 6 runs (97 to 103 atoms): 343 to 2,167 s each on 16 vCPUs (AMD EPYC, Intel Xeon).", "a step, with no result, 4 runs: 67 to 3,728 s each on 16 vCPUs (AMD EPYC, Intel Xeon).", "r²SCAN+rVV10 elastic constants in VASP, 6 runs (97 to 103 atoms): 738 to 2,033 s each on 16 vCPUs (AMD EPYC).", "HSE06 levels in VASP, 4 runs (97 to 103 atoms): 104 to 327 s each on 16 vCPUs (AMD EPYC, Intel Xeon).", "r²SCAN optical spectrum in VASP, 4 runs (97 to 103 atoms): 538 to 760 s each on 16 vCPUs (AMD EPYC)."]}